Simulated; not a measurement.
{"formula": "Zn3Sb4O6F6", "space_group": "I-43m", "property": "spin–orbit splittings at the band edges", "method": {"name": "r²SCAN with spin–orbit coupling", "program": "dft", "known_error": "In our tests on 11 semiconductors with no atom heavier than tellurium, r²SCAN's split-off energies were typically 5% under the measured ones (in Carrier and Wei, arXiv:cond-mat/0403409), while its gaps are usually too narrow, and its spin splittings have had only one test against measurement (Sakano et al., arXiv:1205.3005)."}, "notes": ["The bands, and so the gap, were made self-consistent with spin–orbit coupling, with no atom moved.", "Coordinates of k are in the reciprocal axes of the conventional cell.", "The remaining notes are on the crystal's structure and ground state.", "The gap in r²SCAN is typically 20 to 30% too narrow, by our tests."], "values": {"r²SCAN_gap_without_the_coupling_eV": 3.53, "r²SCAN_gap_with_the_coupling_eV": 3.49, "valence_top_at": "Γ", "conduction_bottom_at": "near k = (0.99, 0.01, 0.01)", "valence_spin_splitting_meV": 0, "conduction_spin_splitting_meV": 3}, "structure": {"cell": {"a": 8.166}, "sites": [["Zn", "6b", 0, 0.5, 0.5], ["Sb", "8c", 0.1608, 0.1608, 0.1608], ["O", "12e", 0.2498, 0, 0], ["F", "12d", 0.25, 0.5, 0]], "relaxed_in": "r²SCAN", "starting_structure": "a measured one from the Crystallography Open Database"}, "ground_state": {"method": "r²SCAN", "program": "dft", "energy_above_hull_meV_per_atom": 0, "magnetic_order": "none"}, "notes_on_the_results": {"notes": ["Without the coupling, neither edge is a threefold level that lies clear of the other bands, so no split-off energy is given.", "Spins at the valence edge: the band's two branches lie within 1 meV of each other. At Γ the level is fourfold, or nearly, so no one Rashba coefficient describes it.", "Spins at the conduction edge: the band's two branches lie 2.7 meV apart. The edge lies 0.014 Å⁻¹ from H, where time reversal makes them meet, and 1.3 meV lower than the band there. At H the level is fourfold, or nearly, so no one Rashba coefficient describes it. In the directions that were tried, a step of 0.004 Å⁻¹ parts the two levels nearest the gap as an α of up to 0.07 eV Å would, which doesn't count."]}, "run_times": {"this_property": ["r²SCAN+SOC single point with band energies (19 atoms, 32 k-points, with a search for the band edges): 3.0 min on 16 vCPUs (AMD EPYC)."]}}